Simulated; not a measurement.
{"formula": "Li6NICl2", "space_group": "C2/m", "property": "Bader charges", "method": {"name": "r²SCAN, with Bader's analysis of the density", "program": "our DFT code", "known_error": "In our tests on over 100 crystals, our DFT code's and VASP's mean charges of an element differed by 0.01 e in the median, and by about 0.3 e at most, in perchlorates, where our DFT code's match a calculation with all the electrons."}, "notes": ["A Bader charge is not an oxidation state: in a salt it's usually smaller, and in an alloy it also counts how the atoms share the space.", "Our own script averages the atoms' charges, and gives any maximum of the density on a bond between two like atoms of a non-metal or metalloid to those atoms.", "The values leave out spin–orbit coupling.", "The remaining notes are on the crystal's structure and ground state.", "The gap in r²SCAN is typically 20 to 30% too narrow, by our tests."], "values": {"mean_charges_e": {"Li": 0.88, "N": -2.49, "I": -0.91, "Cl": -0.95}, "mean_basin_volumes_Å3": {"Li": 3.9, "N": 33.9, "I": 53.9, "Cl": 37.1}}, "structure": {"cell": {"a": 8.35, "b": 8.249, "c": 6.616, "beta": 125.64}, "sites": [["Li", "4i", 0.0996, 0, 0.8013], ["Li", "8j", 0.1744, 0.1686, 0.2178], ["N", "2a", 0, 0, 0], ["I", "2b", 0, 0.5, 0], ["Cl", "4h", 0, 0.222, 0.5]], "relaxed_in": "r²SCAN", "starting_structure": "a calculated one, made by putting other elements into a structure from the Materials Project or the Crystallography Open Database and relaxing it with the learned potential PET-OMat"}, "ground_state": {"method": "r²SCAN", "program": "our DFT code", "energy_above_hull_meV_per_atom": 25, "magnetic_order": "none"}, "run_times": {"this_property": ["Our DFT code, r²SCAN single point with Bader charges (10 atoms, 245 k-points): 13 s on 4 vCPUs (Intel Xeon)."]}}